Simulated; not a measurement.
{"formula": "SrAgGe", "space_group": "P-6m2", "property": "Bader charges", "method": {"name": "r²SCAN, with Bader's analysis of the density", "program": "our DFT code", "known_error": "In our tests on over 100 crystals, our DFT code's and VASP's mean charges of an element differed by 0.01 e in the median, and by about 0.3 e at most, in perchlorates, where our DFT code's match a calculation with all the electrons."}, "notes": ["A Bader charge is not an oxidation state: in a salt it's usually smaller, and in an alloy it also counts how the atoms share the space.", "Our own script averages the atoms' charges, and gives any maximum of the density on a bond between two like atoms of a non-metal or metalloid to those atoms.", "Electrons between the atoms, as in an electride, count as an atom's unless the density has a maximum there."], "caution": "The crystal's structure or ground state is in some doubt; see the notes after the results.", "values": {"mean_charges_e": {"Sr": 1.4, "Ag": -0.55, "Ge": -0.85}, "mean_basin_volumes_Å3": {"Sr": 19.2, "Ag": 26.4, "Ge": 29.0}}, "structure": {"cell": {"a": 4.639, "c": 4}, "sites": [["Sr", "1a", 0, 0, 0], ["Ag", "1d", "1/3", "2/3", 0.5], ["Ge", "1f", "2/3", "1/3", 0.5]], "relaxed_in": "r²SCAN", "starting_structure": "a calculated one from the Alexandria database"}, "ground_state": {"method": "r²SCAN", "program": "our DFT code", "energy_above_hull_meV_per_atom": 31, "magnetic_order": "none"}, "notes_on_the_results": {"notes": ["The remaining notes are on the crystal's structure and ground state.", "Another structure of this formula, one built by analogy with a form of EuAuGe, in space group Imm2, lies 27 meV per atom below the crystal."]}, "run_times": {"this_property": ["Our DFT code, r²SCAN single point with Bader charges (3 atoms, 3,332 k-points): 18 s on 4 vCPUs (AMD EPYC)."]}}